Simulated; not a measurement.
{"series": "Exchange of hydroxide, oxide or water for HF, to give M(V) with 6 × fluoride, at a net charge of −1", "what_changes": "the element M", "about": "These values are gathered from the members' own records, and the series may have further members that aren't given here. A pair of members is compared in the methods that have both. The methods disagree on it if two put it in opposite orders, each by more than any stated margin, and it's otherwise too close to tell if one is within that margin. Signs are counted likewise. A percentage is null where the mean size is within the margin. Agreement between methods doesn't show that they're right.", "quantities": [{"quantity": "log₁₀ K of exchange, with no outer waters", "methods_and_checks": ["Single points in def2-TZVPD and SMD water, with any CCSD(T) in a local approximation (DLPNO) and near its basis limit, on B3LYP-D4's structures and vibrations of the lowest forms that a learned potential proposed, at 25 °C. Each species' form was chosen by ωB97M-V, allowing for outer waters, and so needn't be its lowest without them, or in another method. We found too few measured constants of this sort to check it. As a rough guide, this is the check of our binding constants. Against 553 binding constants that were measured, or follow from measured constants, ωB97M-V's values with no outer waters were 9.3 powers of ten off on average (185% of their mean size), with a mean error of +9.3.", {"for": ["V", "Nb", "Ta"], "about": "The local approximation can err more for a metal's oxo ions than for other species. On seven such reactions it was within 0.04 eV of canonical CCSD(T) for four, and off by 1.0, 2.2 and 2.3 powers of ten for the rest, the last being for HMnO₄'s pKa with no outer waters, which it puts at −2.0 against the canonical −4.3 (about 50% off)."}], "members": [{"member": "V", "note": "[VF₅(OH)]⁻ + HF ⇌ [VF₆]⁻ + H₂O. Its record lists a doubt.", "ωB97M-V": 3.9, "PBE0-D3(BJ)": 4.0, "r²SCAN-D4": 5.2, "LC-ωPBE-D3(BJ)": 4.7, "CCSD(T)": 0.0}, {"member": "Nb", "note": "[NbF₅(OH)]⁻ + HF ⇌ [NbF₆]⁻ + H₂O.", "ωB97M-V": 6.9, "PBE0-D3(BJ)": 6.7, "r²SCAN-D4": 7.7, "LC-ωPBE-D3(BJ)": 7.3, "CCSD(T)": 6.6}, {"member": "Mo", "note": "[MoF₅(OH)]⁻ + HF ⇌ [MoF₆]⁻ + H₂O.", "ωB97M-V": 3.3, "PBE0-D3(BJ)": 3.4, "r²SCAN-D4": 4.8, "LC-ωPBE-D3(BJ)": 3.8}, {"member": "Sb", "note": "[SbF₅(OH)]⁻ + HF ⇌ [SbF₆]⁻ + H₂O.", "ωB97M-V": 3.0, "PBE0-D3(BJ)": 2.9, "r²SCAN-D4": 3.6, "LC-ωPBE-D3(BJ)": 3.3, "CCSD(T)": 3.0}, {"member": "Ta", "note": "[TaF₅(OH)]⁻ + HF ⇌ [TaF₆]⁻ + H₂O.", "ωB97M-V": 7.5, "PBE0-D3(BJ)": 7.3, "r²SCAN-D4": 8.2, "LC-ωPBE-D3(BJ)": 7.8, "CCSD(T)": 7.5}], "agreement": {"margin": 0.5, "all methods": {"on_each_member's_sign": {"agree": 4, "disagree": 0, "too_close_to_tell": 1}, "on_each_pair's_order": {"agree": 6, "disagree": 1, "too_close_to_tell": 3}}, "PBE0-D3(BJ) against ωB97M-V": {"on_each_member's_sign": {"agree": 5, "disagree": 0}, "on_each_pair's_order": {"agree": 9, "disagree": 0, "too_close_to_tell": 1}, "mean_difference": -0.06, "mean_absolute_difference_as_percent_of_the_mean_size": 2.8, "mean_absolute_difference_in_changes_between_members_as_percent_of_their_mean_size": 7.1}, "r²SCAN-D4 against ωB97M-V": {"on_each_member's_sign": {"agree": 5, "disagree": 0}, "on_each_pair's_order": {"agree": 7, "disagree": 0, "too_close_to_tell": 3}, "mean_difference": 0.98, "mean_absolute_difference_as_percent_of_the_mean_size": 19.9, "mean_absolute_difference_in_changes_between_members_as_percent_of_their_mean_size": 19.0}, "LC-ωPBE-D3(BJ) against ωB97M-V": {"on_each_member's_sign": {"agree": 5, "disagree": 0}, "on_each_pair's_order": {"agree": 8, "disagree": 0, "too_close_to_tell": 2}, "mean_difference": 0.46, "mean_absolute_difference_as_percent_of_the_mean_size": 9.3, "mean_absolute_difference_in_changes_between_members_as_percent_of_their_mean_size": 9.5}, "CCSD(T) against ωB97M-V": {"on_each_member's_sign": {"agree": 3, "disagree": 0, "too_close_to_tell": 1}, "on_each_pair's_order": {"agree": 5, "disagree": 1}, "mean_difference": -1.05, "mean_absolute_difference_as_percent_of_the_mean_size": 19.7, "mean_absolute_difference_in_changes_between_members_as_percent_of_their_mean_size": 72.7}}}, {"quantity": "the product's shortest bond from the centre to that ligand, in Å", "methods_and_checks": ["B3LYP-D4 in C-PCM water, with no outer waters. Each species' form was chosen by ωB97M-V, allowing for outer waters, and so needn't be its lowest without them, or in another method."], "members": [{"member": "V", "note": "In [VF₆]⁻.", "B3LYP-D4": 1.785}, {"member": "Nb", "note": "In [NbF₆]⁻.", "B3LYP-D4": 1.914}, {"member": "Mo", "note": "In [MoF₆]⁻.", "B3LYP-D4": 1.885}, {"member": "Sb", "note": "In [SbF₆]⁻.", "B3LYP-D4": 1.931}, {"member": "Ta", "note": "In [TaF₆]⁻.", "B3LYP-D4": 1.926}]}, {"quantity": "log₁₀ K of exchange, with 12 outer waters", "methods_and_checks": ["Single points in def2-TZVPD and SMD water, with any CCSD(T) in a local approximation (DLPNO) and near its basis limit, on B3LYP-D4's structures and vibrations of the lowest forms that a learned potential proposed, at 25 °C. Any CCSD(T) has ωB97M-V's outer waters. All methods share their arrangements, which scatter by about 6 kJ/mol a solute, so small differences between members may be chance. We found too few measured constants of this sort to check it. As a rough guide, this is the check of our binding constants. Against 553 binding constants that were measured, or follow from measured constants, ωB97M-V's values with 12 outer waters were 2.5 powers of ten off on average (50% of their mean size), with a mean error of +1.8.", {"for": ["Ta"], "about": "The local approximation can err more for a metal's oxo ions than for other species. On seven such reactions it was within 0.04 eV of canonical CCSD(T) for four, and off by 1.0, 2.2 and 2.3 powers of ten for the rest, the last being for HMnO₄'s pKa with no outer waters, which it puts at −2.0 against the canonical −4.3 (about 50% off)."}], "members": [{"member": "Nb", "note": "[NbF₅(OH)]⁻ + HF ⇌ [NbF₆(H₂O)]⁻.", "ωB97M-V": 0.7, "PBE0-D3(BJ)": -2.1, "r²SCAN-D4": -0.5}, {"member": "Sb", "note": "[SbF₅(OH)]⁻ + HF ⇌ [SbF₆]⁻ + H₂O.", "ωB97M-V": -1.9, "PBE0-D3(BJ)": -3.2, "r²SCAN-D4": -3.5, "CCSD(T)": -1.9}, {"member": "Ta", "note": "[TaF₅(OH)]⁻ + HF ⇌ [TaF₆]⁻ + H₂O.", "ωB97M-V": 1.2, "PBE0-D3(BJ)": 0.3, "r²SCAN-D4": -0.4, "CCSD(T)": 1.3}], "agreement": {"margin": 0.5, "all methods": {"on_each_member's_sign": {"agree": 1, "disagree": 1, "too_close_to_tell": 1}, "on_each_pair's_order": {"agree": 2, "disagree": 0, "too_close_to_tell": 1}}, "PBE0-D3(BJ) against ωB97M-V": {"on_each_member's_sign": {"agree": 1, "disagree": 1, "too_close_to_tell": 1}, "on_each_pair's_order": {"agree": 2, "disagree": 0, "too_close_to_tell": 1}, "mean_difference": -1.67, "mean_absolute_difference_as_percent_of_the_mean_size": 131.6, "mean_absolute_difference_in_changes_between_members_as_percent_of_their_mean_size": 61.3}, "r²SCAN-D4 against ωB97M-V": {"on_each_member's_sign": {"agree": 1, "disagree": 0, "too_close_to_tell": 2}, "on_each_pair's_order": {"agree": 2, "disagree": 0, "too_close_to_tell": 1}, "mean_difference": -1.47, "mean_absolute_difference_as_percent_of_the_mean_size": 115.8, "mean_absolute_difference_in_changes_between_members_as_percent_of_their_mean_size": 12.9}, "CCSD(T) against ωB97M-V": {"on_each_member's_sign": {"agree": 2, "disagree": 0}, "on_each_pair's_order": {"agree": 1, "disagree": 0}, "mean_difference": 0.05, "mean_absolute_difference_as_percent_of_the_mean_size": 3.2, "mean_absolute_difference_in_changes_between_members_as_percent_of_their_mean_size": 3.2}}}]}